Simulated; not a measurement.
{"formula": "NiPd12In3", "space_group": "P4/mmm", "property": "relaxed structure and formation energy", "method": {"name": "r²SCAN", "program": "dft", "known_error": "On magnetic metals in our tests, it missed measured formation enthalpies by 0.08 eV per atom and volumes by 2% on average. Its competing phases and elements may have used any of our builds. Put on one zero, their energies agreed within 0.13 meV per atom in nine of ten, but about one magnetic run in fifty ended in another state."}, "notes": ["A learned potential took the relaxation's first steps, and DFT finished it. No distortion of lower symmetry was looked for, except any that an order of spins or orbitals brings, so the crystal may be unstable against one.", "The hull is built from a list of measured and predicted phases of these elements, in the same method. Most of those were relaxed by a learned potential and then loosely by DFT, which in a few left the potential's cell as it was.", "In our tests the cohesive energies of 22 transition metals missed by 0.4 eV per atom on average, and a compound carries its elements' errors in proportion.", "The states at the Fermi level are averaged over about 0.1 eV.", "A label such as Pd1 counts that element's sites, in the structure's order.", "Our list of phases has no other structure of this formula, so none was compared.", "r²SCAN can give a metal moments that are too large, or that the real one lacks, and can choose the wrong order."], "caution": "Some of these results are doubtful; see the notes after them.", "values": {"formation_energy_eV_per_atom": -0.343, "energy_above_hull_meV_per_atom": 45, "cohesive_energy_eV_per_atom": 4.16, "band_gap_eV": 0.0, "states_at_fermi_level_per_eV_per_atom": 0.77, "unenhanced_sommerfeld_coefficient_mJ_per_K2_per_mol_of_atoms": 1.82, "density_g_per_cm3": 11.25, "volume_Å3_per_atom": 15.5, "magnetic_order": "antiferromagnetic", "kind_of_order_is_decided_in_this_method": false, "net_moment_μB_per_formula_unit": 0.0, "dimensions_of_bonding": 3, "is_polar": false, "nearest_neighbours_Å": {"Ni–Pd": 2.69, "Pd–Pd": 2.69, "Pd–In": 2.81}, "neighbours": {"Ni": "12 Pd (8 at 2.69 and 4 at 2.81 Å) [cuboctahedron]", "Pd1": "8 Pd at 2.69 Å and 4 Ni at 2.81 Å [cuboctahedron]", "Pd2, Pd3 and Pd5": "4 In at 2.81 to 2.83 Å and 8 Pd at 2.81 to 2.84 Å [cuboctahedron]", "Pd4": "2 Ni at 2.69 Å, 8 Pd (2 at 2.69 and 6 at 2.81 Å) and 2 In at 2.83 Å [cuboctahedron]", "In1 and In2": "12 Pd at 2.81 to 2.83 Å [cuboctahedron]"}, "shortest_distances_of_other_pairs_Å": {"Ni–In": 3.83, "Ni–Ni": 3.98, "In–In": 3.98}, "lowest_mixture_of_other_formulas": [{"formula": "Pd4In", "space_group": "I4/m", "share_of_atoms": 0.938, "formation_energy_eV_per_atom": -0.414, "structure_is_from": "our own calculations"}, {"formula": "Ni", "share_of_atoms": 0.062}], "energy_above_that_mixture_meV_per_atom": 45}, "structure": {"cell": {"a": 3.976, "c": 15.688}, "sites": [["Ni", "1a", 0, 0, 0], ["Pd", "1c", 0.5, 0.5, 0], ["Pd", "1d", 0.5, 0.5, 0.5], ["Pd", "2h", 0.5, 0.5, 0.2423], ["Pd", "4i", 0, 0.5, 0.1155], ["Pd", "4i", 0, 0.5, 0.3713], ["In", "1b", 0, 0, 0.5], ["In", "2g", 0, 0, 0.2443]], "relaxed_in": "r²SCAN", "before_relaxation": {"source": "a calculated one from the Alexandria database", "space_group": "P4/mmm", "cell": {"a": 4.005, "c": 15.964}, "sites": [["Ni", "1a", 0, 0, 0], ["Pd", "1c", 0.5, 0.5, 0], ["Pd", "1d", 0.5, 0.5, 0.5], ["Pd", "2h", 0.5, 0.5, 0.2422], ["Pd", "4i", 0, 0.5, 0.1156], ["Pd", "4i", 0, 0.5, 0.3711], ["In", "1b", 0, 0, 0.5], ["In", "2g", 0, 0, 0.2443]]}}, "notes_on_the_results": {"notes": ["The formation energy is relative to ferromagnetic fcc Ni, fcc Pd (ferromagnetic in r²SCAN, unlike the real metal; the moments lower that metal by about 10 meV per Pd atom) and tetragonal In.", "The magnetic order is undecided, since the lowest states are too close to rank with confidence.", "In its magnetic order, a distortion strains the crystal by up to 0.3% and shifts atoms by up to 0.01 Å, which is averaged out in the structure that is given."]}, "run_times": {"relaxation_and_ground_state": ["The learned potential PET-OMat, first guess at the structure, which DFT may not use (16 atoms): 11 s on 4 vCPUs (AMD EPYC).", "r²SCAN single point (16 atoms, 32 k-points, spin-polarised): 54 s on 4 vCPUs (Intel Xeon).", "r²SCAN single point, 9 runs (spin-polarised): from 33 s (16 atoms, 200 k-points, light settings) to 2.9 min (16 atoms, 864 k-points) on 16 vCPUs (Intel Xeon), summing to 12 min.", "r²SCAN relaxation (16 atoms, 196 k-points, spin-polarised, 7 steps): 3.4 min on 16 vCPUs (Intel Xeon).", "r²SCAN single point (16 atoms, 243 k-points, light settings): 33 s on 4 vCPUs (Intel Xeon).", "r²SCAN single point, 5 runs (32 atoms, spin-polarised): from 58 s (128 k-points, light settings) to 5.3 min (486 k-points) on 16 vCPUs (Intel Xeon), summing to 14 min.", "r²SCAN relaxation, 3 runs (32 atoms, spin-polarised, 4 steps): from 1.7 min (80 k-points) to 5.1 min (486 k-points) on 16 vCPUs (Intel Xeon), summing to 12 min.", "r²SCAN single point with band energies (32 atoms, 486 k-points, bands at 122 k-points, spin-polarised): 9.6 min on 16 vCPUs (Intel Xeon).", "Together these used 14 vCPU-hours."]}}